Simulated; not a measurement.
{"material": "amorphous Al₂Ti₂O₇ on 4H-SiC", "family": "amorphous insulators on GaN and silicon carbide", "design": {"channel": "4H-SiC", "host": "Ti", "guest": "Al", "share": 0.5, "nitrogen": 0}, "what": "one periodic stack of amorphous Al₂Ti₂O₇ and 4H-SiC(0001), with two interfaces", "formula": "Al20Ti20C120H24O82Si120", "method": "Quenched from the melt with the learned potential PET-MAD, and partly relaxed in r²SCAN with the channel's inner planes held. The barriers use this stack's line-up, HSE06 edges for the channel, and dielectric-dependent PBE0 edges for the vibrating glass. The channel is two mirrored halves, whose backs are capped with hydrogen and face each other across a gap.", "check_against_measurements": {"summary": "Barriers for holes were compared with 18 photoemission values from three groups, mostly of simple oxides on GaN. A change of insulator within one group's values was 0.63 eV off, against 1.03 eV for predicting no change, but among the metal oxides alone it was hardly better than predicting no change. Barriers for electrons failed the same check (1.6 eV off, no better than no change), and oxynitrides, the interface's own dipole and the other properties are unchecked.", "properties": {"barrier for holes": {"bar": "missed, with an error in a change of 0.63 eV, where 0.5 was allowed and predicting no change gives 1.03", "least_change_taken_as_resolved": "0.65 eV"}}, "failed": {"barrier for electrons": "an error in a change of 1.63 eV, against a bar of 0.50 and 1.60 for predicting no change"}}, "known_limit": "Against 12 measured cases on GaN and SiC, ten of this method's conduction edges were within about 0.8 eV, as often high as low. MgO's was about 3 eV too low, and that of an oxide of Al and Ti 1.5 eV too high. So a change in the barrier for electrons between insulators was no better than predicting none.", "caveats": ["By our own rule, a cell is partly crystallised if its cations' strongest Bragg peak is over half a perfect crystal's. Glassy ones have 0.15 to 0.4 of it, and some lie between.", "The hybrid's gaps of these glasses can miss those of real films by about 2 eV either way. Silica's is 9.9 eV against a measured 8.9 (Afanas'ev and Stesmans, 2000), and MgO's barriers on GaN are 2.3 eV for holes and 0.1 for electrons, against a measured 1.2 and 2.8 (Supardan and colleagues, 2019)."], "why_null": "On GaN, this method put the conduction edge about 3 eV too low for MgO, and 1.5 eV too high for an oxide of Al and Ti, so it gives no barrier for electrons for insulators like those.", "against_photoemission": "This very pair wasn't compared. In the check's Al₂O₃ on 4H-SiC, the insulator's conduction edge over the channel's valence edge is 0.82 eV below one group's measured value, and the barrier for holes is 0.71 eV above one group's measured value. In the check's Al₂Hf₂O₇ on 4H-SiC, the insulator's conduction edge over the channel's valence edge is 0.24 eV below one group's measured value, and the barrier for holes is 1.01 eV above one group's measured value. This design may miss by another amount.", "quench_ps": 13.8, "partly_crystallised": false, "strongest_bragg_peak_of_the_cations": 0.194, "barriers_ev": {"electrons": null, "holes": 2.263}, "r2scan_gap_at_one_k_point_ev": 1.644, "largest_force_left_ev_angstrom": 0.319, "structure_from_learned_potential": {"lattice_angstrom": [[9.228, 5.328, 0.0], [-9.228, 5.328, 0.0], [0.0, 0.0, 44.947]], "sites_fractional": [["Si", 0.9958, 0.4958, 0.6112], ["Si", 0.1694, 0.8329, 0.6074], ["Si", 0.0057, 0.0036, 0.6093], ["Si", 0.1675, 0.3394, 0.6114], ["Si", 0.3321, 0.6653, 0.6099], ["Si", 0.3325, 0.1643, 0.6075], ["Si", 0.4986, 0.4969, 0.6108], ["Si", 0.6723, 0.837, 0.6118], ["Si", 0.5002, 0.9978, 0.6091], ["Si", 0.6627, 0.3315, 0.6102], ["Si", 0.8347, 0.6714, 0.6105], ["Si", 0.8306, 0.1662, 0.6104], ["C", 0.1634, 0.6625, 0.5957], ["C", 0.3353, 0.9997, 0.5942], ["C", 0.1682, 0.1715, 0.5961], ["C", 0.3343, 0.5008, 0.5962], ["C", 0.5025, 0.8318, 0.5963], ["C", 0.4991, 0.332, 0.5952], ["C", 0.666, 0.6673, 0.5972], ["C", 0.8366, 0.002, 0.5964], ["C", 0.6655, 0.1668, 0.5957], ["C", 0.8314, 0.5007, 0.5974], ["C", 0.0018, 0.8347, 0.5953], ["C", 0.9983, 0.3322, 0.5964], ["Si", 0.1656, 0.6652, 0.5538], ["Si", 0.3341, 0.0001, 0.5529], ["Si", 0.1666, 0.168, 0.5538], ["Si", 0.3335, 0.5001, 0.5541], ["Si", 0.5008, 0.8327, 0.5541], ["Si", 0.5001, 0.3332, 0.5535], ["Si", 0.6662, 0.6669, 0.5545], ["Si", 0.8337, 0.0004, 0.5541], ["Si", 0.6664, 0.1668, 0.5538], ["Si", 0.833, 0.5002, 0.5544], ["Si", 0.9999, 0.8333, 0.5535], ["Si", 0.9997, 0.3331, 0.5542], ["C", 0.1667, 0.5, 0.5398], ["C", 0.3333, 0.8333, 0.5398], ["C", 0.1667, 1.0, 0.5398], ["C", 0.3333, 0.3333, 0.5398], ["C", 0.5, 0.6667, 0.5398], ["C", 0.5, 0.1667, 0.5398], ["C", 0.6667, 0.5, 0.5398], ["C", 0.8333, 0.8333, 0.5398], ["C", 0.6667, 1.0, 0.5398], ["C", 0.8333, 0.3333, 0.5398], ["C", 0.0, 0.6667, 0.5398], ["C", 0.0, 0.1667, 0.5398], ["Si", 0.1667, 0.5, 0.4977], ["Si", 0.3333, 0.8333, 0.4977], ["Si", 0.1667, 1.0, 0.4977], ["Si", 0.3333, 0.3333, 0.4977], ["Si", 0.5, 0.6667, 0.4977], ["Si", 0.5, 0.1667, 0.4977], ["Si", 0.6667, 0.5, 0.4977], ["Si", 0.8333, 0.8333, 0.4977], ["Si", 0.6667, 1.0, 0.4977], ["Si", 0.8333, 0.3333, 0.4977], ["Si", 0.0, 0.6667, 0.4977], ["Si", 0.0, 0.1667, 0.4977], ["C", 0.1667, 0.6667, 0.4836], ["C", 0.3333, 0.0, 0.4836], ["C", 0.1667, 0.1667, 0.4836], ["C", 0.3333, 0.5, 0.4836], ["C", 0.5, 0.8333, 0.4836], ["C", 0.5, 0.3333, 0.4836], ["C", 0.6667, 0.6667, 0.4836], ["C", 0.8333, 0.0, 0.4836], ["C", 0.6667, 0.1667, 0.4836], ["C", 0.8333, 0.5, 0.4836], ["C", 0.0, 0.8333, 0.4836], ["C", 0.0, 0.3333, 0.4836], ["Si", 0.1667, 0.6667, 0.4416], ["Si", 0.3333, 0.0, 0.4416], ["Si", 0.1667, 0.1667, 0.4416], ["Si", 0.3333, 0.5, 0.4416], ["Si", 0.5, 0.8333, 0.4416], ["Si", 0.5, 0.3333, 0.4416], ["Si", 0.6667, 0.6667, 0.4416], ["Si", 0.8333, 0.0, 0.4416], ["Si", 0.6667, 0.1667, 0.4416], ["Si", 0.8333, 0.5, 0.4416], ["Si", 0.0, 0.8333, 0.4416], ["Si", 0.0, 0.3333, 0.4416], ["C", 1.0, 0.5, 0.4278], ["C", 0.1667, 0.8333, 0.4278], ["C", 0.0, 0.0, 0.4278], ["C", 0.1667, 0.3333, 0.4278], ["C", 0.3333, 0.6667, 0.4278], ["C", 0.3333, 0.1667, 0.4278], ["C", 0.5, 0.5, 0.4278], ["C", 0.6667, 0.8333, 0.4278], ["C", 0.5, 1.0, 0.4278], ["C", 0.6667, 0.3333, 0.4278], ["C", 0.8333, 0.6667, 0.4278], ["C", 0.8333, 0.1667, 0.4278], ["Si", 1.0, 0.5, 0.3856], ["Si", 0.1667, 0.8333, 0.3856], ["Si", 0.0, 0.0, 0.3856], ["Si", 0.1667, 0.3333, 0.3856], ["Si", 0.3333, 0.6667, 0.3856], ["Si", 0.3333, 0.1667, 0.3856], ["Si", 0.5, 0.5, 0.3856], ["Si", 0.6667, 0.8333, 0.3856], ["Si", 0.5, 1.0, 0.3856], ["Si", 0.6667, 0.3333, 0.3856], ["Si", 0.8333, 0.6667, 0.3856], ["Si", 0.8333, 0.1667, 0.3856], ["C", 0.1667, 0.6667, 0.3716], ["C", 0.3333, 0.0, 0.3716], ["C", 0.1667, 0.1667, 0.3716], ["C", 0.3333, 0.5, 0.3716], ["C", 0.5, 0.8333, 0.3716], ["C", 0.5, 0.3333, 0.3716], ["C", 0.6667, 0.6667, 0.3716], ["C", 0.8333, 0.0, 0.3716], ["C", 0.6667, 0.1667, 0.3716], ["C", 0.8333, 0.5, 0.3716], ["C", 0.0, 0.8333, 0.3716], ["C", 0.0, 0.3333, 0.3716], ["H", 0.1667, 0.6667, 0.3478], ["H", 0.3333, 0.0, 0.3478], ["H", 0.1667, 0.1667, 0.3478], ["H", 0.3333, 0.5, 0.3478], ["H", 0.5, 0.8333, 0.3478], ["H", 0.5, 0.3333, 0.3478], ["H", 0.6667, 0.6667, 0.3478], ["H", 0.8333, 0.0, 0.3478], ["H", 0.6667, 0.1667, 0.3478], ["H", 0.8333, 0.5, 0.3478], ["H", 0.0, 0.8333, 0.3478], ["H", 0.0, 0.3333, 0.3478], ["Si", 0.9997, 0.5027, 0.0007], ["Si", 0.1665, 0.8375, 0.0015], ["Si", 0.0027, 0.004, 0.9982], ["Si", 0.1691, 0.3362, 0.9991], ["Si", 0.3325, 0.6703, 0.002], ["Si", 0.3358, 0.17, 0.0002], ["Si", 0.498, 0.5089, 0.999], ["Si", 0.6645, 0.8396, 0.9987], ["Si", 0.5004, 0.0062, 0.9987], ["Si", 0.6694, 0.3417, 0.9991], ["Si", 0.8362, 0.6725, 0.998], ["Si", 0.8343, 0.1714, 0.9991], ["C", 0.1658, 0.6695, 0.0151], ["C", 0.3349, 0.0035, 0.0141], ["C", 0.1681, 0.1697, 0.0135], ["C", 0.3321, 0.503, 0.0145], ["C", 0.4999, 0.8387, 0.0139], ["C", 0.501, 0.341, 0.0129], ["C", 0.6675, 0.6727, 0.0123], ["C", 0.8337, 0.0033, 0.0125], ["C", 0.6674, 0.1719, 0.0131], ["C", 0.8351, 0.5058, 0.0138], ["C", 0.0, 0.8376, 0.0138], ["C", 0.0016, 0.3358, 0.0132], ["Si", 0.1662, 0.6669, 0.0566], ["Si", 0.3339, 0.0007, 0.056], ["Si", 0.1667, 0.167, 0.0556], ["Si", 0.3331, 0.5, 0.0562], ["Si", 0.5004, 0.8347, 0.0559], ["Si", 0.5002, 0.3351, 0.0554], ["Si", 0.6669, 0.6678, 0.0552], ["Si", 0.8333, 0.0003, 0.0552], ["Si", 0.6667, 0.1675, 0.0554], ["Si", 0.8336, 0.5011, 0.0557], ["Si", 0.9996, 0.834, 0.0557], ["Si", 0.0002, 0.3335, 0.0557], ["C", 0.1667, 0.5, 0.0699], ["C", 0.3333, 0.8333, 0.0699], ["C", 0.1667, 1.0, 0.0699], ["C", 0.3333, 0.3333, 0.0699], ["C", 0.5, 0.6667, 0.0699], ["C", 0.5, 0.1667, 0.0699], ["C", 0.6667, 0.5, 0.0699], ["C", 0.8333, 0.8333, 0.0699], ["C", 0.6667, 1.0, 0.0699], ["C", 0.8333, 0.3333, 0.0699], ["C", 0.0, 0.6667, 0.0699], ["C", 0.0, 0.1667, 0.0699], ["Si", 0.1667, 0.5, 0.112], ["Si", 0.3333, 0.8333, 0.112], ["Si", 0.1667, 1.0, 0.112], ["Si", 0.3333, 0.3333, 0.112], ["Si", 0.5, 0.6667, 0.112], ["Si", 0.5, 0.1667, 0.112], ["Si", 0.6667, 0.5, 0.112], ["Si", 0.8333, 0.8333, 0.112], ["Si", 0.6667, 1.0, 0.112], ["Si", 0.8333, 0.3333, 0.112], ["Si", 0.0, 0.6667, 0.112], ["Si", 0.0, 0.1667, 0.112], ["C", 0.1667, 0.6667, 0.1261], ["C", 0.3333, 0.0, 0.1261], ["C", 0.1667, 0.1667, 0.1261], ["C", 0.3333, 0.5, 0.1261], ["C", 0.5, 0.8333, 0.1261], ["C", 0.5, 0.3333, 0.1261], ["C", 0.6667, 0.6667, 0.1261], ["C", 0.8333, 0.0, 0.1261], ["C", 0.6667, 0.1667, 0.1261], ["C", 0.8333, 0.5, 0.1261], ["C", 0.0, 0.8333, 0.1261], ["C", 0.0, 0.3333, 0.1261], ["Si", 0.1667, 0.6667, 0.1681], ["Si", 0.3333, 0.0, 0.1681], ["Si", 0.1667, 0.1667, 0.1681], ["Si", 0.3333, 0.5, 0.1681], ["Si", 0.5, 0.8333, 0.1681], ["Si", 0.5, 0.3333, 0.1681], ["Si", 0.6667, 0.6667, 0.1681], ["Si", 0.8333, 0.0, 0.1681], ["Si", 0.6667, 0.1667, 0.1681], ["Si", 0.8333, 0.5, 0.1681], ["Si", 0.0, 0.8333, 0.1681], ["Si", 0.0, 0.3333, 0.1681], ["C", 1.0, 0.5, 0.1819], ["C", 0.1667, 0.8333, 0.1819], ["C", 0.0, 0.0, 0.1819], ["C", 0.1667, 0.3333, 0.1819], ["C", 0.3333, 0.6667, 0.1819], ["C", 0.3333, 0.1667, 0.1819], ["C", 0.5, 0.5, 0.1819], ["C", 0.6667, 0.8333, 0.1819], ["C", 0.5, 1.0, 0.1819], ["C", 0.6667, 0.3333, 0.1819], ["C", 0.8333, 0.6667, 0.1819], ["C", 0.8333, 0.1667, 0.1819], ["Si", 1.0, 0.5, 0.2241], ["Si", 0.1667, 0.8333, 0.2241], ["Si", 0.0, 0.0, 0.2241], ["Si", 0.1667, 0.3333, 0.2241], ["Si", 0.3333, 0.6667, 0.2241], ["Si", 0.3333, 0.1667, 0.2241], ["Si", 0.5, 0.5, 0.2241], ["Si", 0.6667, 0.8333, 0.2241], ["Si", 0.5, 1.0, 0.2241], ["Si", 0.6667, 0.3333, 0.2241], ["Si", 0.8333, 0.6667, 0.2241], ["Si", 0.8333, 0.1667, 0.2241], ["C", 0.1667, 0.6667, 0.2381], ["C", 0.3333, 0.0, 0.2381], ["C", 0.1667, 0.1667, 0.2381], ["C", 0.3333, 0.5, 0.2381], ["C", 0.5, 0.8333, 0.2381], ["C", 0.5, 0.3333, 0.2381], ["C", 0.6667, 0.6667, 0.2381], ["C", 0.8333, 0.0, 0.2381], ["C", 0.6667, 0.1667, 0.2381], ["C", 0.8333, 0.5, 0.2381], ["C", 0.0, 0.8333, 0.2381], ["C", 0.0, 0.3333, 0.2381], ["H", 0.1667, 0.6667, 0.2619], ["H", 0.3333, 0.0, 0.2619], ["H", 0.1667, 0.1667, 0.2619], ["H", 0.3333, 0.5, 0.2619], ["H", 0.5, 0.8333, 0.2619], ["H", 0.5, 0.3333, 0.2619], ["H", 0.6667, 0.6667, 0.2619], ["H", 0.8333, 0.0, 0.2619], ["H", 0.6667, 0.1667, 0.2619], ["H", 0.8333, 0.5, 0.2619], ["H", 0.0, 0.8333, 0.2619], ["H", 0.0, 0.3333, 0.2619], ["O", 0.3157, 0.6671, 0.6461], ["Ti", 0.6637, 0.0047, 0.6755], ["O", 0.938, 0.3773, 0.9011], ["O", 0.1729, 0.2397, 0.7926], ["O", 0.0449, 0.8825, 0.6909], ["O", 0.426, 0.4363, 0.7683], ["O", 0.9304, 0.1989, 0.8147], ["O", 0.6461, 0.325, 0.6471], ["O", 0.5809, 0.5086, 0.7204], ["O", 0.0075, 0.8596, 0.9106], ["O", 0.9762, 0.327, 0.6964], ["O", 0.2359, 0.1809, 0.9158], ["O", 0.7282, 0.085, 0.8489], ["Al", 0.5366, 0.6802, 0.9352], ["O", 0.9536, 0.4363, 0.8018], ["Ti", 0.3856, 0.4337, 0.8055], ["O", 0.7478, 0.1267, 0.7487], ["O", 0.7035, 0.863, 0.6483], ["Al", 0.4047, 0.7142, 0.7203], ["O", 0.0367, 0.3207, 0.7521], ["O", 0.1832, 0.3386, 0.9626], ["Ti", 0.3944, 0.1455, 0.9255], ["O", 0.5657, 0.6034, 0.8158], ["O", 0.4941, 0.9779, 0.6453], ["Ti", 0.8247, 0.3389, 0.6766], ["Ti", 0.7587, 0.5632, 0.7283], ["Al", 0.188, 0.9911, 0.6654], ["O", 0.5936, 0.2297, 0.9101], ["O", 0.484, 0.8451, 0.6912], ["O", 0.7859, 0.3566, 0.8555], ["O", 0.3142, 0.9688, 0.6911], ["Al", 0.0409, 0.8065, 0.8279], ["Al", 0.2855, 0.684, 0.8199], ["O", 0.1035, 0.9374, 0.7941], ["Al", 0.1224, 0.0817, 0.7697], ["O", 0.8109, 0.008, 0.7013], ["O", 0.9545, 0.0341, 0.7486], ["Ti", 0.3446, 0.1154, 0.8388], ["O", 0.4895, 0.1139, 0.8589], ["Al", 0.3347, 0.8292, 0.6669], ["O", 0.8375, 0.1747, 0.9628], ["Ti", 0.2744, 0.9014, 0.7815], ["O", 0.841, 0.6776, 0.9623], ["Al", 0.8188, 0.2792, 0.8229], ["O", 0.0109, 0.6825, 0.8636], ["O", 0.6758, 0.1658, 0.6923], ["Ti", 0.6606, 0.1697, 0.8759], ["Al", 0.3359, 0.6804, 0.8938], ["O", 0.6816, 0.7042, 0.9149], ["Ti", 0.7791, 0.8649, 0.7389], ["O", 0.1798, 0.6932, 0.9077], ["Ti", 0.1678, 0.6734, 0.9486], ["O", 0.3231, 0.6706, 0.9651], ["O", 0.0133, 0.5128, 0.9639], ["Ti", 0.6666, 0.2391, 0.7614], ["O", 0.1673, 0.8267, 0.9649], ["O", 0.6791, 0.3569, 0.9637], ["O", 0.8771, 0.6633, 0.8091], ["O", 0.5692, 0.806, 0.7436], ["Al", 0.928, 0.5684, 0.7832], ["O", 0.1723, 0.6761, 0.6881], ["O", 0.7161, 0.9168, 0.7941], ["O", 0.1934, 0.8512, 0.6435], ["Ti", 0.0782, 0.3438, 0.7899], ["Al", 0.1391, 0.8368, 0.8881], ["O", 0.7647, 0.4453, 0.7624], ["Al", 0.9069, 0.5054, 0.8804], ["O", 0.9791, 0.1287, 0.9089], ["O", 0.8047, 0.4721, 0.6988], ["O", 0.2593, 0.1772, 0.7418], ["O", 0.9807, 0.4739, 0.6477], ["O", 0.6413, 0.8425, 0.9618], ["Al", 0.4244, 0.3522, 0.7342], ["O", 0.4927, 0.4704, 0.6464], ["O", 0.4818, 0.5294, 0.9626], ["Ti", 0.7448, 0.7348, 0.8056], ["O", 0.3242, 0.6933, 0.8566], ["Al", 0.5951, 0.9556, 0.9378], ["O", 0.2758, 0.7371, 0.7419], ["O", 0.3301, 0.1559, 0.6446], ["O", 0.3008, 0.9771, 0.9076], ["O", 0.7076, 0.078, 0.9099], ["Ti", 0.1649, 0.4886, 0.6769], ["Al", 0.0579, 0.0364, 0.9253], ["Ti", 0.368, 0.0898, 0.7255], ["O", 0.7887, 0.753, 0.7085], ["O", 0.4028, 0.2555, 0.6976], ["O", 0.1713, 0.3644, 0.6476], ["O", 0.8067, 0.1615, 0.6466], ["Al", 0.8194, 0.0174, 0.8267], ["O", 0.3467, 0.1655, 0.9643], ["Al", 0.9147, 0.1776, 0.7279], ["O", 0.9882, 0.6563, 0.7466], ["Ti", 0.1382, 0.7583, 0.7216], ["O", 0.5039, 0.0111, 0.962], ["O", 0.6642, 0.1965, 0.7993], ["Ti", 0.8936, 0.2182, 0.923], ["Ti", 0.574, 0.9347, 0.7726], ["O", 0.7687, 0.725, 0.7631], ["O", 0.3464, 0.5324, 0.9121], ["O", 0.373, 0.0641, 0.8025], ["Ti", 0.3236, 0.3757, 0.9331], ["O", 0.8438, 0.7009, 0.6468], ["O", 0.5236, 0.2582, 0.7432], ["Ti", 0.8748, 0.8459, 0.6725], ["O", 0.2543, 0.5138, 0.8052], ["O", 0.863, 0.8798, 0.8331], ["Al", 0.8388, 0.7117, 0.9242], ["O", 0.0092, 0.0053, 0.9625], ["O", 0.3803, 0.2979, 0.8331], ["Al", 0.6628, 0.4014, 0.9278], ["O", 0.3073, 0.5376, 0.7036], ["O", 0.1533, 0.7346, 0.8069], ["O", 0.4869, 0.3725, 0.9218], ["O", 0.0289, 0.002, 0.6459], ["O", 0.8123, 0.5416, 0.9089], ["O", 0.4188, 0.8314, 0.7969], ["O", 0.4687, 0.0152, 0.7538], ["Al", 0.4818, 0.3167, 0.663], ["O", 0.1736, 0.9463, 0.8533], ["O", 0.4833, 0.8015, 0.9162], ["O", 0.2039, 0.9325, 0.7447]]}, "structure_after_r2scan": {"lattice_angstrom": [[9.228, 5.328, 0.0], [-9.228, 5.328, 0.0], [0.0, 0.0, 44.947]], "sites_fractional": [["Si", 0.9963, 0.4949, 0.6103], ["Si", 0.1709, 0.8315, 0.6075], ["Si", 0.0062, 0.0007, 0.6097], ["Si", 0.1686, 0.3385, 0.6117], ["Si", 0.3336, 0.6641, 0.6098], ["Si", 0.3328, 0.1624, 0.6084], ["Si", 0.4991, 0.4937, 0.6115], ["Si", 0.6743, 0.8349, 0.612], ["Si", 0.502, 0.9969, 0.6092], ["Si", 0.6644, 0.3301, 0.6097], ["Si", 0.835, 0.6674, 0.6097], ["Si", 0.8324, 0.1645, 0.6103], ["C", 0.1651, 0.6619, 0.5958], ["C", 0.3364, 0.999, 0.5945], ["C", 0.1687, 0.1695, 0.5967], ["C", 0.336, 0.4996, 0.5965], ["C", 0.504, 0.8308, 0.5966], ["C", 0.4993, 0.3296, 0.5955], ["C", 0.6661, 0.6646, 0.5974], ["C", 0.8378, 0.0001, 0.5966], ["C", 0.667, 0.1654, 0.5958], ["C", 0.8318, 0.4987, 0.5966], ["C", 0.0027, 0.8326, 0.5955], ["C", 0.9996, 0.3309, 0.5964], ["Si", 0.1659, 0.6651, 0.5537], ["Si", 0.3345, 0.0003, 0.5531], ["Si", 0.1667, 0.1677, 0.554], ["Si", 0.3339, 0.4999, 0.5542], ["Si", 0.5012, 0.8324, 0.5542], ["Si", 0.4998, 0.3326, 0.5537], ["Si", 0.6658, 0.6663, 0.5545], ["Si", 0.8341, 0.0001, 0.5542], ["Si", 0.6665, 0.1664, 0.5538], ["Si", 0.8329, 0.4998, 0.554], ["Si", 0.0001, 0.8331, 0.5535], ["Si", 1.0, 0.3327, 0.5542], ["C", 0.1667, 0.5, 0.5398], ["C", 0.3333, 0.8333, 0.5398], ["C", 0.1667, 1.0, 0.5398], ["C", 0.3333, 0.3333, 0.5398], ["C", 0.5, 0.6667, 0.5398], ["C", 0.5, 0.1667, 0.5398], ["C", 0.6667, 0.5, 0.5398], ["C", 0.8333, 0.8333, 0.5398], ["C", 0.6667, 1.0, 0.5398], ["C", 0.8333, 0.3333, 0.5398], ["C", 0.0, 0.6667, 0.5398], ["C", 0.0, 0.1667, 0.5398], ["Si", 0.1667, 0.5, 0.4977], ["Si", 0.3333, 0.8333, 0.4977], ["Si", 0.1667, 1.0, 0.4977], ["Si", 0.3333, 0.3333, 0.4977], ["Si", 0.5, 0.6667, 0.4977], ["Si", 0.5, 0.1667, 0.4977], ["Si", 0.6667, 0.5, 0.4977], ["Si", 0.8333, 0.8333, 0.4977], ["Si", 0.6667, 1.0, 0.4977], ["Si", 0.8333, 0.3333, 0.4977], ["Si", 0.0, 0.6667, 0.4977], ["Si", 0.0, 0.1667, 0.4977], ["C", 0.1667, 0.6667, 0.4836], ["C", 0.3333, 0.0, 0.4836], ["C", 0.1667, 0.1667, 0.4836], ["C", 0.3333, 0.5, 0.4836], ["C", 0.5, 0.8333, 0.4836], ["C", 0.5, 0.3333, 0.4836], ["C", 0.6667, 0.6667, 0.4836], ["C", 0.8333, 0.0, 0.4836], ["C", 0.6667, 0.1667, 0.4836], ["C", 0.8333, 0.5, 0.4836], ["C", 0.0, 0.8333, 0.4836], ["C", 0.0, 0.3333, 0.4836], ["Si", 0.1667, 0.6667, 0.4416], ["Si", 0.3333, 0.0, 0.4416], ["Si", 0.1667, 0.1667, 0.4416], ["Si", 0.3333, 0.5, 0.4416], ["Si", 0.5, 0.8333, 0.4416], ["Si", 0.5, 0.3333, 0.4416], ["Si", 0.6667, 0.6667, 0.4416], ["Si", 0.8333, 0.0, 0.4416], ["Si", 0.6667, 0.1667, 0.4416], ["Si", 0.8333, 0.5, 0.4416], ["Si", 0.0, 0.8333, 0.4416], ["Si", 0.0, 0.3333, 0.4416], ["C", 1.0, 0.5, 0.4278], ["C", 0.1667, 0.8333, 0.4278], ["C", 0.0, 0.0, 0.4278], ["C", 0.1667, 0.3333, 0.4278], ["C", 0.3333, 0.6667, 0.4278], ["C", 0.3333, 0.1667, 0.4278], ["C", 0.5, 0.5, 0.4278], ["C", 0.6667, 0.8333, 0.4278], ["C", 0.5, 1.0, 0.4278], ["C", 0.6667, 0.3333, 0.4278], ["C", 0.8333, 0.6667, 0.4278], ["C", 0.8333, 0.1667, 0.4278], ["Si", 1.0, 0.5, 0.3856], ["Si", 0.1667, 0.8333, 0.3856], ["Si", 0.0, 0.0, 0.3856], ["Si", 0.1667, 0.3333, 0.3856], ["Si", 0.3333, 0.6667, 0.3856], ["Si", 0.3333, 0.1667, 0.3856], ["Si", 0.5, 0.5, 0.3856], ["Si", 0.6667, 0.8333, 0.3856], ["Si", 0.5, 1.0, 0.3856], ["Si", 0.6667, 0.3333, 0.3856], ["Si", 0.8333, 0.6667, 0.3856], ["Si", 0.8333, 0.1667, 0.3856], ["C", 0.1667, 0.6667, 0.3716], ["C", 0.3333, 0.0, 0.3716], ["C", 0.1667, 0.1667, 0.3716], ["C", 0.3333, 0.5, 0.3716], ["C", 0.5, 0.8333, 0.3716], ["C", 0.5, 0.3333, 0.3716], ["C", 0.6667, 0.6667, 0.3716], ["C", 0.8333, 0.0, 0.3716], ["C", 0.6667, 0.1667, 0.3716], ["C", 0.8333, 0.5, 0.3716], ["C", 0.0, 0.8333, 0.3716], ["C", 0.0, 0.3333, 0.3716], ["H", 0.1667, 0.6667, 0.3478], ["H", 0.3333, 0.0, 0.3478], ["H", 0.1667, 0.1667, 0.3478], ["H", 0.3333, 0.5, 0.3478], ["H", 0.5, 0.8333, 0.3478], ["H", 0.5, 0.3333, 0.3478], ["H", 0.6667, 0.6667, 0.3478], ["H", 0.8333, 0.0, 0.3478], ["H", 0.6667, 0.1667, 0.3478], ["H", 0.8333, 0.5, 0.3478], ["H", 0.0, 0.8333, 0.3478], ["H", 0.0, 0.3333, 0.3478], ["Si", 0.9983, 0.4998, 0.0008], ["Si", 0.165, 0.8345, 0.0016], ["Si", 0.0006, 0.0, 0.9985], ["Si", 0.1674, 0.3326, 0.9997], ["Si", 0.3313, 0.667, 0.0022], ["Si", 0.334, 0.1666, 0.0005], ["Si", 0.4964, 0.5042, 0.9992], ["Si", 0.6619, 0.8347, 0.9988], ["Si", 0.4988, 0.0023, 0.999], ["Si", 0.6676, 0.3372, 0.9989], ["Si", 0.8339, 0.6684, 0.9979], ["Si", 0.8333, 0.1683, 0.9995], ["C", 0.1647, 0.6669, 0.0151], ["C", 0.3335, 0.0006, 0.0141], ["C", 0.1663, 0.1663, 0.0136], ["C", 0.3312, 0.5001, 0.0145], ["C", 0.4986, 0.8356, 0.014], ["C", 0.4999, 0.3374, 0.0129], ["C", 0.6659, 0.6691, 0.0122], ["C", 0.8317, 0.9996, 0.0124], ["C", 0.6661, 0.1686, 0.0131], ["C", 0.8331, 0.5022, 0.0135], ["C", 0.9982, 0.8339, 0.0137], ["C", 0.0005, 0.3335, 0.0134], ["Si", 0.166, 0.6665, 0.0566], ["Si", 0.3336, 0.0, 0.0561], ["Si", 0.1664, 0.1663, 0.0557], ["Si", 0.3328, 0.4995, 0.0562], ["Si", 0.5001, 0.8341, 0.056], ["Si", 0.5001, 0.3345, 0.0554], ["Si", 0.6666, 0.6671, 0.0552], ["Si", 0.8328, 0.9994, 0.0552], ["Si", 0.6664, 0.1669, 0.0554], ["Si", 0.8333, 0.5005, 0.0556], ["Si", 0.9993, 0.8332, 0.0557], ["Si", 0.0001, 0.3332, 0.0558], ["C", 0.1667, 0.5, 0.0699], ["C", 0.3333, 0.8333, 0.0699], ["C", 0.1667, 1.0, 0.0699], ["C", 0.3333, 0.3333, 0.0699], ["C", 0.5, 0.6667, 0.0699], ["C", 0.5, 0.1667, 0.0699], ["C", 0.6667, 0.5, 0.0699], ["C", 0.8333, 0.8333, 0.0699], ["C", 0.6667, 1.0, 0.0699], ["C", 0.8333, 0.3333, 0.0699], ["C", 0.0, 0.6667, 0.0699], ["C", 0.0, 0.1667, 0.0699], ["Si", 0.1667, 0.5, 0.112], ["Si", 0.3333, 0.8333, 0.112], ["Si", 0.1667, 1.0, 0.112], ["Si", 0.3333, 0.3333, 0.112], ["Si", 0.5, 0.6667, 0.112], ["Si", 0.5, 0.1667, 0.112], ["Si", 0.6667, 0.5, 0.112], ["Si", 0.8333, 0.8333, 0.112], ["Si", 0.6667, 1.0, 0.112], ["Si", 0.8333, 0.3333, 0.112], ["Si", 0.0, 0.6667, 0.112], ["Si", 0.0, 0.1667, 0.112], ["C", 0.1667, 0.6667, 0.1261], ["C", 0.3333, 0.0, 0.1261], ["C", 0.1667, 0.1667, 0.1261], ["C", 0.3333, 0.5, 0.1261], ["C", 0.5, 0.8333, 0.1261], ["C", 0.5, 0.3333, 0.1261], ["C", 0.6667, 0.6667, 0.1261], ["C", 0.8333, 0.0, 0.1261], ["C", 0.6667, 0.1667, 0.1261], ["C", 0.8333, 0.5, 0.1261], ["C", 0.0, 0.8333, 0.1261], ["C", 0.0, 0.3333, 0.1261], ["Si", 0.1667, 0.6667, 0.1681], ["Si", 0.3333, 0.0, 0.1681], ["Si", 0.1667, 0.1667, 0.1681], ["Si", 0.3333, 0.5, 0.1681], ["Si", 0.5, 0.8333, 0.1681], ["Si", 0.5, 0.3333, 0.1681], ["Si", 0.6667, 0.6667, 0.1681], ["Si", 0.8333, 0.0, 0.1681], ["Si", 0.6667, 0.1667, 0.1681], ["Si", 0.8333, 0.5, 0.1681], ["Si", 0.0, 0.8333, 0.1681], ["Si", 0.0, 0.3333, 0.1681], ["C", 1.0, 0.5, 0.1819], ["C", 0.1667, 0.8333, 0.1819], ["C", 0.0, 0.0, 0.1819], ["C", 0.1667, 0.3333, 0.1819], ["C", 0.3333, 0.6667, 0.1819], ["C", 0.3333, 0.1667, 0.1819], ["C", 0.5, 0.5, 0.1819], ["C", 0.6667, 0.8333, 0.1819], ["C", 0.5, 1.0, 0.1819], ["C", 0.6667, 0.3333, 0.1819], ["C", 0.8333, 0.6667, 0.1819], ["C", 0.8333, 0.1667, 0.1819], ["Si", 1.0, 0.5, 0.2241], ["Si", 0.1667, 0.8333, 0.2241], ["Si", 0.0, 0.0, 0.2241], ["Si", 0.1667, 0.3333, 0.2241], ["Si", 0.3333, 0.6667, 0.2241], ["Si", 0.3333, 0.1667, 0.2241], ["Si", 0.5, 0.5, 0.2241], ["Si", 0.6667, 0.8333, 0.2241], ["Si", 0.5, 1.0, 0.2241], ["Si", 0.6667, 0.3333, 0.2241], ["Si", 0.8333, 0.6667, 0.2241], ["Si", 0.8333, 0.1667, 0.2241], ["C", 0.1667, 0.6667, 0.2381], ["C", 0.3333, 0.0, 0.2381], ["C", 0.1667, 0.1667, 0.2381], ["C", 0.3333, 0.5, 0.2381], ["C", 0.5, 0.8333, 0.2381], ["C", 0.5, 0.3333, 0.2381], ["C", 0.6667, 0.6667, 0.2381], ["C", 0.8333, 0.0, 0.2381], ["C", 0.6667, 0.1667, 0.2381], ["C", 0.8333, 0.5, 0.2381], ["C", 0.0, 0.8333, 0.2381], ["C", 0.0, 0.3333, 0.2381], ["H", 0.1667, 0.6667, 0.2619], ["H", 0.3333, 0.0, 0.2619], ["H", 0.1667, 0.1667, 0.2619], ["H", 0.3333, 0.5, 0.2619], ["H", 0.5, 0.8333, 0.2619], ["H", 0.5, 0.3333, 0.2619], ["H", 0.6667, 0.6667, 0.2619], ["H", 0.8333, 0.0, 0.2619], ["H", 0.6667, 0.1667, 0.2619], ["H", 0.8333, 0.5, 0.2619], ["H", 0.0, 0.8333, 0.2619], ["H", 0.0, 0.3333, 0.2619], ["O", 0.3206, 0.6675, 0.6463], ["Ti", 0.6701, 0.0113, 0.6753], ["O", 0.9121, 0.3514, 0.8999], ["O", 0.166, 0.1681, 0.7936], ["O", 0.0442, 0.8676, 0.6914], ["O", 0.4252, 0.4014, 0.7719], ["O", 0.9367, 0.1744, 0.8138], ["O", 0.652, 0.3258, 0.6469], ["O", 0.5739, 0.4984, 0.7227], ["O", 0.0003, 0.8439, 0.9107], ["O", 0.988, 0.3475, 0.6949], ["O", 0.2277, 0.1669, 0.9163], ["O", 0.7486, 0.0763, 0.8508], ["Al", 0.5295, 0.6657, 0.9349], ["O", 0.8904, 0.3785, 0.7944], ["Ti", 0.4016, 0.4061, 0.8092], ["O", 0.784, 0.1895, 0.7437], ["O", 0.7097, 0.8584, 0.6489], ["Al", 0.4121, 0.7262, 0.7223], ["O", 0.0655, 0.2767, 0.7485], ["O", 0.1805, 0.332, 0.963], ["Ti", 0.3863, 0.1318, 0.9256], ["O", 0.5669, 0.5794, 0.8189], ["O", 0.4984, 0.9786, 0.6457], ["Ti", 0.8268, 0.3523, 0.6749], ["Ti", 0.7549, 0.5654, 0.7294], ["Al", 0.1873, 0.9838, 0.666], ["O", 0.5844, 0.2141, 0.9083], ["O", 0.489, 0.8496, 0.692], ["O", 0.7761, 0.3332, 0.853], ["O", 0.3118, 0.9588, 0.692], ["Al", 0.0103, 0.7964, 0.831], ["Al", 0.2626, 0.6236, 0.8184], ["O", 0.1015, 0.8826, 0.7945], ["Al", 0.1289, 0.0262, 0.7668], ["O", 0.8209, 0.0197, 0.7039], ["O", 0.9517, 0.9797, 0.7532], ["Ti", 0.3476, 0.0685, 0.837], ["O", 0.4888, 0.065, 0.8589], ["Al", 0.3404, 0.8295, 0.6669], ["O", 0.8398, 0.172, 0.9632], ["Ti", 0.2476, 0.834, 0.7792], ["O", 0.8362, 0.6692, 0.9621], ["Al", 0.8099, 0.2382, 0.8225], ["O", 0.9969, 0.6652, 0.8636], ["O", 0.6819, 0.1698, 0.6909], ["Ti", 0.6616, 0.152, 0.8767], ["Al", 0.3251, 0.658, 0.8929], ["O", 0.6743, 0.691, 0.9144], ["Ti", 0.7777, 0.8635, 0.7384], ["O", 0.1738, 0.679, 0.907], ["Ti", 0.1674, 0.6698, 0.9485], ["O", 0.3215, 0.666, 0.9653], ["O", 0.0138, 0.5107, 0.9639], ["Ti", 0.7053, 0.2625, 0.7664], ["O", 0.1662, 0.8222, 0.9648], ["O", 0.6744, 0.345, 0.9633], ["O", 0.8675, 0.6437, 0.8099], ["O", 0.5754, 0.8152, 0.7462], ["Al", 0.9328, 0.5593, 0.7839], ["O", 0.1718, 0.6744, 0.6871], ["O", 0.7036, 0.8875, 0.7994], ["O", 0.197, 0.8493, 0.6436], ["Ti", 0.0918, 0.28, 0.7874], ["Al", 0.131, 0.818, 0.8885], ["O", 0.7572, 0.4617, 0.7634], ["Al", 0.8887, 0.4843, 0.8786], ["O", 0.9699, 0.1112, 0.909], ["O", 0.8067, 0.4758, 0.6988], ["O", 0.2724, 0.1585, 0.7415], ["O", 0.9783, 0.4777, 0.6467], ["O", 0.6334, 0.831, 0.9616], ["Al", 0.439, 0.3311, 0.7368], ["O", 0.4933, 0.4639, 0.6471], ["O", 0.4784, 0.5183, 0.9625], ["Ti", 0.7368, 0.7145, 0.8037], ["O", 0.2997, 0.6493, 0.8555], ["Al", 0.5791, 0.936, 0.9379], ["O", 0.2616, 0.7255, 0.7414], ["O", 0.3302, 0.1526, 0.6459], ["O", 0.2921, 0.9626, 0.9078], ["O", 0.6985, 0.0595, 0.911], ["Ti", 0.1794, 0.4981, 0.6763], ["Al", 0.0503, 0.0209, 0.9257], ["Ti", 0.3832, 0.0729, 0.7272], ["O", 0.7827, 0.7492, 0.7076], ["O", 0.4342, 0.2469, 0.6996], ["O", 0.1746, 0.3644, 0.6478], ["O", 0.8113, 0.1579, 0.6466], ["Al", 0.8271, 0.9961, 0.8282], ["O", 0.3433, 0.1616, 0.9643], ["Al", 0.9258, 0.2036, 0.7216], ["O", 0.9871, 0.6524, 0.746], ["Ti", 0.1233, 0.7536, 0.7183], ["O", 0.4986, 0.0021, 0.9622], ["O", 0.6571, 0.1259, 0.7978], ["Ti", 0.8852, 0.2011, 0.9235], ["Ti", 0.5548, 0.923, 0.7802], ["O", 0.7475, 0.7046, 0.7629], ["O", 0.3393, 0.5159, 0.9124], ["O", 0.3669, 0.9915, 0.8037], ["Ti", 0.3176, 0.3606, 0.934], ["O", 0.8422, 0.6886, 0.6465], ["O", 0.5359, 0.2358, 0.7484], ["Ti", 0.8696, 0.8318, 0.6711], ["O", 0.2427, 0.4521, 0.8077], ["O", 0.88, 0.8646, 0.833], ["Al", 0.83, 0.6956, 0.9239], ["O", 0.0056, 0.998, 0.9628], ["O", 0.3981, 0.2578, 0.8314], ["Al", 0.6556, 0.3837, 0.9273], ["O", 0.3158, 0.5494, 0.704], ["O", 0.1254, 0.6505, 0.7999], ["O", 0.4804, 0.3568, 0.9215], ["O", 0.027, 0.9925, 0.6467], ["O", 0.8015, 0.5252, 0.9081], ["O", 0.3968, 0.7721, 0.7966], ["O", 0.458, 0.9739, 0.7531], ["Al", 0.4866, 0.3114, 0.6638], ["O", 0.1686, 0.9244, 0.8536], ["O", 0.4721, 0.7844, 0.9153], ["O", 0.1992, 0.9196, 0.7455]]}, "definitions": "The barrier for holes is the channel's valence edge less the insulator's, and that for electrons is the insulator's conduction edge less the channel's. By our own rule, the glass's valence edge passes over one filled level for every 20 anions, which in oxides usually puts it 0.2 to 0.7 eV under the highest, and with nitrogen can put it further. Its conduction edge passes over up to as many empty levels that are spread over fewer than ten atoms.", "run_times": ["r²SCAN and HSE06 on the channel's crystal (8 atoms): 8 s on 16 vCPUs (Intel Xeon).", "melt, quench and vibrations of the glass with PET-MAD, 6 runs (110 atoms): 818 to 1,363 s each on 4 vCPUs (Intel Xeon).", "r²SCAN relaxation of the glass in the DFT code, 6 runs (110 atoms): 114 to 442 s each on 16 vCPUs (AMD EPYC, Intel Xeon).", "levels of the glass in the DFT code, once with HSE06 and twice with dielectric-dependent PBE0, 6 runs (110 atoms): 258 to 387 s each on 16 vCPUs (AMD EPYC, Intel Xeon).", "melt and quench of the insulator on the channel with PET-MAD, 10 runs (290 atoms): 735 to 1,549 s each on 16 vCPUs (AMD EPYC, Intel Xeon).", "r²SCAN relaxation of the stack in the DFT code, 10 runs (386 atoms): 196 to 386 s each on 16 vCPUs (AMD EPYC)."]}